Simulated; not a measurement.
{"formula": "Y3ZnSi3", "space_group": "Imm2", "property": "electric field gradients and quadrupole couplings", "method": {"name": "r²SCAN", "program": "dft", "known_error": "In our tests on 74 crystals, none a known magnet or with a U, 83 quadrupole couplings lay typically 10% from the measured ones, but small ones can be far off, and in four salts with nearly degenerate d orbitals Fe's Mössbauer splittings were mostly 1.6 to 3 times too large."}, "notes": ["The gradients are for atoms at rest. Vzz is the tensor's principal value of largest size. A coupling is the size of eQVzz/h, for the isotope's tabulated quadrupole moment Q (Stone, IAEA, INDC(NDS)-0833, 2021). A site's number counts its element's sites in the structure's order.", "The gradients are those of the magnetic state, whose order, uneven filling of the orbitals or slight distortion can give a site a gradient or an asymmetry that the structure's symmetry forbids. Where it makes a site's atoms differ, the largest is given. An NQR line leaves out the hyperfine field of that order, which would split it."], "caution": "Some of these results are doubtful; see the notes after them.", "values": {"sites": {"Y1": {"Vzz_1e21_V_per_m2": -1.14, "asymmetry": 0.08}, "Y2": {"Vzz_1e21_V_per_m2": -2.48, "asymmetry": 0.51}, "Y3": {"Vzz_1e21_V_per_m2": -2.87, "asymmetry": 0.27}, "Zn": {"Vzz_1e21_V_per_m2": 1.81, "asymmetry": 0.16, "Vzz_axis": "along b", "isotope": "67Zn", "quadrupole_coupling_size_MHz": 5.33, "highest_NQR_line_MHz": 1.59}, "Si1": {"Vzz_1e21_V_per_m2": -2.45, "asymmetry": 0.46}, "Si2": {"Vzz_1e21_V_per_m2": 1.45, "asymmetry": 0.27}, "Si3": {"Vzz_1e21_V_per_m2": 2.61, "asymmetry": 0.83}}}, "structure": {"cell": {"a": 3.917, "b": 4.211, "c": 17.777}, "sites": [["Y", "2a", 0, 0, 0], ["Y", "2a", 0, 0, 0.3709], ["Y", "2b", 0, 0.5, 0.6811], ["Zn", "2b", 0, 0.5, 0.2516], ["Si", "2a", 0, 0, 0.5396], ["Si", "2a", 0, 0, 0.8283], ["Si", "2b", 0, 0.5, 0.12]], "relaxed_in": "r²SCAN", "starting_structure": "a calculated one from the Alexandria database"}, "ground_state": {"method": "r²SCAN", "program": "dft", "energy_above_hull_meV_per_atom": 42, "magnetic_order": "ferromagnetic", "kind_of_order_is_decided_in_this_method": false}, "notes_on_the_results": {"notes": ["At Y1, Y2, Y3, Si1, Si2 and Si3, a coarser mesh of k-points may change the gradient by up to a quarter, or by 0.04 × 10²¹ V/m² where it is small.", "Where the asymmetry is near 1, Vzz's sign and axis say little.", "The remaining notes are on the crystal's structure and ground state.", "The magnetic order is undecided, since a rougher run with opposed spins, which are slight within the atomic spheres, ended near or below parallel spins and wasn't followed up. DFT often gives a metal weak moments that the real one lacks, so this one's may not be real."]}, "run_times": {"this_property": ["r²SCAN single point with electric field gradients, 2 runs (7 atoms, spin-polarised): 38 s (1,280 k-points) and 1.8 min (3,087 k-points) on 16 vCPUs (AMD EPYC)."]}}